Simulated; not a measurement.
{"formula": "Zr6IrPt", "space_group": "I4/mmm", "property": "plasma frequency and Fermi velocity", "method": {"name": "r²SCAN", "program": "The DFT code and BoltzTraP2 26.3.1", "known_error": "In our tests on 28 metals, its plasma frequencies missed the measured ones by 13% in the median and were mostly too high, most of all in the magnets Fe and FeSn, at 1.7 and 2.6 times the measured."}, "notes": ["BoltzTraP2 interpolated the bands from 739 irreducible k-points. The sums over the Fermi surface are at 300 K, without spin–orbit coupling. The plasma frequency is Drude's, unscreened. All electrons are taken to have one mean free path λ, which isn't calculated. Correlations that make electrons heavier are left out."], "values": {"plasma_frequency_eV": 4.04, "rms_fermi_velocity_1e5_m_per_s": 4.05, "resistivity_times_mean_free_path_1e-16_ohm_m2": 12.9, "lowest_plasma_frequency_eV": 3.69, "highest_plasma_frequency_eV": 4.21, "resistivity_times_mean_free_path_along_best_axis_1e-16_ohm_m2": 12.0, "resistivity_times_mean_free_path_along_worst_axis_1e-16_ohm_m2": 15.2}, "structure": {"cell": {"a": 4.739, "c": 14.601}, "sites": [["Zr", "4e", 0, 0, 0.2493], ["Zr", "8g", 0, 0.5, 0.1101], ["Ir", "2a", 0, 0, 0], ["Pt", "2b", 0, 0, 0.5]], "relaxed_in": "r²SCAN", "starting_structure": "a calculated one from the Alexandria database"}, "ground_state": {"method": "r²SCAN", "program": "dft", "energy_above_hull_meV_per_atom": 84, "magnetic_order": "none"}, "notes_on_the_results": {"notes": ["The plasma frequency is 4.21 eV in the ab plane and 3.69 along c, with a root mean square of 4.04. On their own k-mesh, these sums have 0.78 states per eV and atom at the Fermi level.", "The resistivity times λ is 12.0 × 10⁻¹⁶ Ω m² in the ab plane and 15.2 along c, with a harmonic mean of 12.9."]}, "run_times": {"this_property": ["r²SCAN single point with band energies, 2 runs (8 atoms, 288 k-points): 13 s (bands at 60 k-points) and 17 s (bands at 117 k-points) on 4 vCPUs (AMD EPYC).", "r²SCAN single point with band energies, 5 runs (8 atoms, 288 k-points): from 10 s (bands at 338 k-points) to 16 s (bands at 739 k-points) on 16 vCPUs (AMD EPYC), summing to 62 s.", "BoltzTraP2, band interpolation and Boltzmann transport, 4 runs (8 atoms, 7 bands): from 3 s (60 irreducible k-points) to 10 s (739 irreducible k-points) on 4 vCPUs (AMD EPYC), summing to 23 s.", "Together these used 20 vCPU-minutes."]}}